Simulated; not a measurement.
{"formula": "PbMn5Br12", "space_group": "C2/m", "property": "Bader charges", "method": {"name": "r²SCAN+U+rVV10 (U = 1.7 eV on Mn), with Bader's analysis of the density", "program": "our DFT code", "known_error": "In our tests on over 100 crystals, our DFT code's and VASP's mean charges of an element differed by 0.01 e in the median, and by about 0.3 e at most, in perchlorates, where our DFT code's match a calculation with all the electrons."}, "notes": ["A Bader charge is not an oxidation state: in a salt it's usually smaller, and in an alloy it also counts how the atoms share the space.", "Our own script averages the atoms' charges, and gives any maximum of the density on a bond between two like atoms of a non-metal or metalloid to those atoms.", "The values leave out spin–orbit coupling.", "The remaining notes are on the crystal's structure and ground state.", "In our tests on five chlorides and bromides, the gap in r²SCAN with a U was up to 1.5 eV too narrow.", "With spin–orbit coupling a gap in r²SCAN+U+rVV10 is usually too narrow, so it needn't be nearer the real one than the gap without.", "r²SCAN+U+rVV10 can choose the wrong magnetic order, or give one to a crystal that really has none."], "caution": "The crystal's structure or ground state is in some doubt; see the notes after the results.", "structure": {"cell": {"a": 6.846, "b": 11.857, "c": 12.743, "beta": 100.31}, "sites": [["Pb", "2a", 0, 0, 0], ["Mn", "2d", 0, 0.5, 0.5], ["Mn", "4g", 0, 0.3333, 0], ["Mn", "4h", 0, 0.1663, 0.5], ["Br", "4i", 0.1263, 0, 0.3807], ["Br", "4i", 0.4109, 0, 0.1276], ["Br", "8j", 0.128, 0.3336, 0.3829], ["Br", "8j", 0.1417, 0.1842, 0.8724]], "relaxed_in": "r²SCAN+U+rVV10 (U = 1.7 eV on Mn)", "starting_structure": "a calculated one from the Alexandria database"}, "values": {"mean_charges_e": {"Pb": 1.17, "Mn": 1.35, "Br": -0.66}, "mean_basin_volumes_Å3": {"Pb": 23.9, "Mn": 12.4, "Br": 35.1}}, "ground_state": {"method": "r²SCAN+U+rVV10", "program": "our DFT code", "energy_above_hull_meV_per_atom": 19, "magnetic_order": "ferrimagnetic", "kind_of_order_is_decided_in_this_method": false}, "notes_on_the_results": {"notes": ["The remaining notes are on the crystal's structure and ground state.", "The magnetic order is undecided, since the lowest states are too close to rank with confidence."]}, "run_times": {"this_property": ["Our DFT code, r²SCAN+U+rVV10 single point with Bader charges (18 atoms, 96 k-points, spin-polarised): 91 s on 16 vCPUs (Intel Xeon)."]}}